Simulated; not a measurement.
{"formula": "Pd2Sc2O7", "space_group": "Fd-3m", "property": "effective masses", "method": {"name": "r²SCAN without spin–orbit coupling or phonons, as the bare bands' conductivity masses, averaged over each edge's carriers at 300 K", "program": "The DFT code and BoltzTraP2 26.3.1", "known_error": "We have no test on the edges of a gap that may lie between d levels, whose masses depend strongly on the functional."}, "notes": ["The distance to the next band is the least at one k-point, among the states within 0.1 eV of the edge.", "The remaining notes are on the crystal's structure and ground state.", "In our tests on compounds of Rh, Ir, Pd, Pt or Au with oxygen or a halogen, the gap in r²SCAN was typically 30 to 50% narrower than HSE06's, which may itself be too wide."], "caution": "Some of these results are doubtful; see the notes after them.", "structure": {"origin_choice": 2, "cell": {"a": 9.809}, "sites": [["Pd", "16c", 0, 0, 0], ["Sc", "16d", 0.5, 0.5, 0.5], ["O", "8b", 0.375, 0.375, 0.375], ["O", "48f", 0.3468, 0.125, 0.125]], "relaxed_in": "r²SCAN", "starting_structure": "a calculated one from the Alexandria database"}, "values": {"electron_mass_mₑ": 1.0, "electron_density_of_states_mass_mₑ": 1.7, "effective_density_of_conduction_states_at_300_K_per_cm3": 5.8e+19, "conduction_bottom_at": "Γ", "distance_to_the_next_conduction_band_eV": 0.0, "hole_mass_mₑ": 2.4, "hole_density_of_states_mass_mₑ": 7.2, "effective_density_of_valence_states_at_300_K_per_cm3": 4.8e+20, "valence_top_at": "X", "distance_to_the_next_valence_band_eV": 0.0}, "ground_state": {"method": "r²SCAN", "program": "dft", "energy_above_hull_meV_per_atom": 0, "magnetic_order": "none"}, "notes_on_the_results": {"notes": ["Two bands meet at the conduction bottom.", "Two bands meet at the valence top.", "HSE06 puts the valence top at Γ, so the holes' masses may differ from these.", "The gap of these bands, 1.73 eV, is well under HSE06's with spin–orbit coupling, 3.06, so their edges may be other states than the real ones, or have other shapes."]}, "run_times": {"this_property": ["r²SCAN single point with band energies, 2 runs (22 atoms, 4×4×4 k-mesh): 9 s (bands at 11 k-points) and 13 s (bands at 16 k-points) on 4 vCPUs (AMD EPYC).", "r²SCAN single point with band energies, 4 runs (22 atoms, 4×4×4 k-mesh): from 10 s (bands at 94 k-points) to 21 s (bands at 320 k-points) on 16 vCPUs (AMD EPYC), summing to 62 s.", "BoltzTraP2, band interpolation and Boltzmann transport (22 atoms, 8 bands, 177 irreducible k-points): 11 s on 4 vCPUs (AMD EPYC).", "Together these used 19 vCPU-minutes."]}}